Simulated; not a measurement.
{"formula": "YZrF7", "space_group": "P2_1", "property": "Raman spectrum", "method": {"name": "harmonic modes at Γ, from force constants, Born charges and Raman tensors by perturbation theory in r²SCAN, with Placzek's formula for a powder's areas at 532 nm and 300 K, off resonance", "program": "The DFT code, with our own scripts for the modes, their symmetries and their areas", "known_error": "In our tests on 40 insulators, half of 110 measured Raman lines were met within 1.4%, and nine in ten within 7%; the line of largest area was the one that is measured strongest in 8 of 10 crystals (whose spectra we took from memory), and no efficiency was set against a measured one."}, "notes": ["Strongest means of largest area. Widths aren't calculated, and a narrow line may stand taller.", "Only a few kinds of bond are examined in naming a mode's motion, so it may also stretch others.", "Polar modes are given at their transverse frequencies, with only the Raman area that is scattered within about 15 cm⁻¹ of those. Their longitudinal and oblique waves scatter at other frequencies, and are left out of the lines, the total and the shares.", "Stability away from Γ wasn't calculated.", "The remaining notes are on the crystal's structure and ground state.", "The gap of a halide in r²SCAN is typically 25 to 35% too narrow, by our tests."], "caution": "Some of these results are doubtful; see the notes after them.", "values": {"lines_allowed_by_symmetry": 51, "strongest_line_cm-1": 636, "strongest_line_percent_of_area": 24, "strongest_line_efficiency_1e-9_per_cm_per_sr": 12, "total_efficiency_1e-9_per_cm_per_sr": 48, "lines": [{"frequency_cm-1": 32, "symmetry": "A", "area_percent_of_strongest": null, "kinetic_energy_and_motion": "F 99%"}, {"frequency_cm-1": 34, "symmetry": "B", "area_percent_of_strongest": null, "kinetic_energy_and_motion": "F 97%"}, {"frequency_cm-1": 55, "symmetry": "A", "area_percent_of_strongest": 36, "kinetic_energy_and_motion": "F 93%"}, {"frequency_cm-1": 62, "symmetry": "A", "area_percent_of_strongest": 5, "kinetic_energy_and_motion": "F 45%, Zr 32%, Y 23%"}, {"frequency_cm-1": 78, "symmetry": "B", "area_percent_of_strongest": 2, "kinetic_energy_and_motion": "F 70%, Zr 23%"}, {"frequency_cm-1": 88, "symmetry": "B", "area_percent_of_strongest": "<1", "kinetic_energy_and_motion": "F 94%"}, {"frequency_cm-1": 120, "symmetry": "A", "area_percent_of_strongest": 3, "kinetic_energy_and_motion": "F 75%"}, {"frequency_cm-1": 122, "symmetry": "A", "area_percent_of_strongest": 2, "kinetic_energy_and_motion": "F 80%"}, {"frequency_cm-1": 133, "symmetry": "B", "area_percent_of_strongest": 2, "kinetic_energy_and_motion": "F 92%"}, {"frequency_cm-1": 141, "symmetry": "A", "area_percent_of_strongest": 5, "kinetic_energy_and_motion": "F 64%, Zr 24%"}, {"frequency_cm-1": 145, "symmetry": "A", "area_percent_of_strongest": 2, "kinetic_energy_and_motion": "F 86%"}, {"frequency_cm-1": 150, "symmetry": "B", "area_percent_of_strongest": 3, "kinetic_energy_and_motion": "F 70%, Y 16%"}, {"frequency_cm-1": 155, "symmetry": "B", "area_percent_of_strongest": 1, "kinetic_energy_and_motion": "F 85%"}, {"frequency_cm-1": 159, "symmetry": "A", "area_percent_of_strongest": 2, "kinetic_energy_and_motion": "F 80%"}, {"frequency_cm-1": 162, "symmetry": "B", "area_percent_of_strongest": "<1", "kinetic_energy_and_motion": "F 83%"}, {"frequency_cm-1": 171, "symmetry": "B", "area_percent_of_strongest": 1, "kinetic_energy_and_motion": "F 83%"}, {"frequency_cm-1": 173, "symmetry": "A", "area_percent_of_strongest": 4, "kinetic_energy_and_motion": "F 89%"}, {"frequency_cm-1": 180, "symmetry": "A", "area_percent_of_strongest": 3, "kinetic_energy_and_motion": "F 61%, Y 35%"}, {"frequency_cm-1": 184, "symmetry": "A", "area_percent_of_strongest": 6, "kinetic_energy_and_motion": "F 82%"}, {"frequency_cm-1": 187, "symmetry": "B", "area_percent_of_strongest": 1, "kinetic_energy_and_motion": "F 63%, Y 33%"}, {"frequency_cm-1": 188, "symmetry": "B", "area_percent_of_strongest": 2, "kinetic_energy_and_motion": "F 71%, Y 20%"}, {"frequency_cm-1": 190, "symmetry": "A", "area_percent_of_strongest": 8, "kinetic_energy_and_motion": "F 85%"}, {"frequency_cm-1": 200, "symmetry": "A", "area_percent_of_strongest": 18, "kinetic_energy_and_motion": "F 75%, Y 23%"}, {"frequency_cm-1": 207, "symmetry": "B", "area_percent_of_strongest": 3, "kinetic_energy_and_motion": "F 70%, Y 28%"}, {"frequency_cm-1": 214, "symmetry": "B", "area_percent_of_strongest": 2, "kinetic_energy_and_motion": "F 90%"}, {"frequency_cm-1": 229, "symmetry": "A", "area_percent_of_strongest": 18, "kinetic_energy_and_motion": "F 82%"}, {"frequency_cm-1": 229, "symmetry": "B", "area_percent_of_strongest": 3, "kinetic_energy_and_motion": "F 70%, Zr 26%"}, {"frequency_cm-1": 246, "symmetry": "A", "area_percent_of_strongest": 9, "kinetic_energy_and_motion": "F 54%, Zr 30%, Y 16%"}, {"frequency_cm-1": 252, "symmetry": "B", "area_percent_of_strongest": 2, "kinetic_energy_and_motion": "F 77%"}, {"frequency_cm-1": 265, "symmetry": "B", "area_percent_of_strongest": 26, "kinetic_energy_and_motion": "F 79%"}, {"frequency_cm-1": 266, "symmetry": "A", "area_percent_of_strongest": 47, "kinetic_energy_and_motion": "F 88%"}, {"frequency_cm-1": 270, "symmetry": "B", "area_percent_of_strongest": 6, "kinetic_energy_and_motion": "F 52%, Y 28%, Zr 20%"}, {"frequency_cm-1": 286, "symmetry": "A", "area_percent_of_strongest": 22, "kinetic_energy_and_motion": "F 51%, Y 34%"}, {"frequency_cm-1": 289, "symmetry": "B", "area_percent_of_strongest": 13, "kinetic_energy_and_motion": "F 48%, Y 38%"}, {"frequency_cm-1": 291, "symmetry": "A", "area_percent_of_strongest": 5, "kinetic_energy_and_motion": "F 96%"}, {"frequency_cm-1": 308, "symmetry": "A", "area_percent_of_strongest": 6, "kinetic_energy_and_motion": "F 58%, Y 35%"}, {"frequency_cm-1": 316, "symmetry": "B", "area_percent_of_strongest": "<1", "kinetic_energy_and_motion": "F 99%"}, {"frequency_cm-1": 422, "symmetry": "A", "area_percent_of_strongest": 2, "kinetic_energy_and_motion": "F 92%"}, {"frequency_cm-1": 450, "symmetry": "B", "area_percent_of_strongest": "<1", "kinetic_energy_and_motion": "F 92%"}, {"frequency_cm-1": 461, "symmetry": "A", "area_percent_of_strongest": 11, "kinetic_energy_and_motion": "F 97%; stretches Zr–F"}, {"frequency_cm-1": 472, "symmetry": "A", "area_percent_of_strongest": 4, "kinetic_energy_and_motion": "F 85%; stretches Zr–F"}, {"frequency_cm-1": 472, "symmetry": "B", "area_percent_of_strongest": 9, "kinetic_energy_and_motion": "F 88%; stretches Zr–F"}, {"frequency_cm-1": 475, "symmetry": "B", "area_percent_of_strongest": 4, "kinetic_energy_and_motion": "F 88%; stretches Zr–F"}, {"frequency_cm-1": 477, "symmetry": "A", "area_percent_of_strongest": 2, "kinetic_energy_and_motion": "F 93%; stretches Zr–F"}, {"frequency_cm-1": 485, "symmetry": "B", "area_percent_of_strongest": 3, "kinetic_energy_and_motion": "F 79%, Zr 20%; stretches Zr–F"}, {"frequency_cm-1": 490, "symmetry": "A", "area_percent_of_strongest": 7, "kinetic_energy_and_motion": "F 78%, Zr 22%; stretches Zr–F"}, {"frequency_cm-1": 499, "symmetry": "B", "area_percent_of_strongest": "<1", "kinetic_energy_and_motion": "F 77%, Zr 23%; stretches Zr–F"}, {"frequency_cm-1": 514, "symmetry": "A", "area_percent_of_strongest": 1, "kinetic_energy_and_motion": "F 69%, Zr 29%; stretches Zr–F"}, {"frequency_cm-1": 584, "symmetry": "B", "area_percent_of_strongest": "<1", "kinetic_energy_and_motion": "F 98%; stretches Zr–F"}, {"frequency_cm-1": 617, "symmetry": "B", "area_percent_of_strongest": 1, "kinetic_energy_and_motion": "F 100%; stretches Zr–F"}, {"frequency_cm-1": 636, "symmetry": "A", "area_percent_of_strongest": 100, "kinetic_energy_and_motion": "F 99%; stretches Zr–F"}], "optical_modes_by_where_symmetry_allows_them": {"Raman and infrared": "26A + 25B"}, "mean_electronic_permittivity": 2.22}, "structure": {"cell": {"a": 6.038, "b": 5.767, "c": 8.218, "beta": 103.09}, "sites": [["Y", "2a", 0.1521, 0, 0.1869], ["Zr", "2a", 0.316, 0.9925, 0.7258], ["F", "2a", 0.0378, 0.2933, 0.0179], ["F", "2a", 0.0686, 0.2314, 0.7087], ["F", "2a", 0.1004, 0.721, 0.7095], ["F", "2a", 0.2657, -0.0017, 0.4759], ["F", "2a", 0.3626, 0.9909, 0.9755], ["F", "2a", 0.4375, 0.2535, 0.265], ["F", "2a", 0.4311, 0.7294, 0.2541]], "relaxed_in": "r²SCAN", "starting_structure": "a calculated one from the Materials Project"}, "ground_state": {"method": "r²SCAN", "program": "dft", "energy_above_hull_meV_per_atom": 19, "magnetic_order": "none"}, "notes_on_the_results": {"notes": ["Its lines under 50 cm⁻¹ aren't counted among the strongest, in the shares or in the efficiencies. They lie close to the laser's own line, and their areas go nearly as the inverse square of an unsure frequency. As calculated, and in percent of the strongest line above 50 cm⁻¹, those areas are 6 at 32 and under 1 at 34 cm⁻¹.", "In the vibration at 636 cm⁻¹, with the largest move of an atom taken as 0.1 Å, the first-order changes of length include +0.07 to +0.10 Å for Zr–F (2.01 to 2.03 Å long, and changing most at 2.02) and −0.10 to +0.01 Å for Y–F (2.17 to 2.37 Å long, and changing most at 2.24).", "For the three strongest lines above 50 cm⁻¹, the sites with at least 15% of the kinetic energy are: F6 (22%), F4 (20%) and F7 (16%) in the A line at 636 cm⁻¹; F5 (51%) in the A line at 266 cm⁻¹; F1 (65%) in the A line at 55 cm⁻¹. An element's sites are numbered in the structure's order.", "The remaining notes are on the crystal's structure and ground state.", "Another structure of this formula, one built by analogy in space group P2_1/c, lies 5 meV per atom below the crystal."]}, "run_times": {"this_property": ["r²SCAN DFPT Γ-point phonons, permittivity and Born charges with their ground state (18 atoms, 36 k-points, further k-points of its own for the field's response): 43 s on 16 vCPUs (AMD EPYC).", "r²SCAN DFPT Raman tensors and χ⁽²⁾ with their ground state (18 atoms, 18 k-points, 48-point k-mesh for the density and further k-points of its own for the field's response): 35 s on 16 vCPUs (AMD EPYC).", "Together these used 21 vCPU-minutes."]}}